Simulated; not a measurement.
{"material": "amorphous Si₅₆N₄₄ at 2.440 g/cm³", "family": "covalent amorphous films", "design": {"base": "Si", "second": "N", "second_percent": 44, "third": null, "third_percent": 0, "fourth": null, "fourth_percent": 0, "packing": 87}, "nominal_atomic_percent": {"N": 44.0, "Si": 56.0}, "method": "One cell of this glass, which learned potentials quenched from the melt and DFT then relaxed. One cell's values scatter about the glass's. Springs hindered gas molecules from forming while it was hot, and where there is Si they also hinder any O from bonding to C or H. The density is an input. So fast a quench leaves far more dangling bonds than a real film has, and the composition may really crystallise or unmix. VASP then calculated the cells in r²SCAN+rVV10 at one k-point, without spin. A cell counts as relaxed if no force is over 0.15 eV/Å. A learned potential proposes how the ions follow a strain or a field, and directions in which it slides are pinned. That can leave one cell's modulus a fifth too high. The moduli are Voigt's averages, an upper bound. Neighbours are counted within 0.4 Å of the sum of their covalent radii but not across four-membered rings, and their means are over the atoms other than hydrogen. The mean bond length averages each kind of bond's median, and leaves out bonds to hydrogen. The formation energy is from the elements' crystals and molecules, whose runs had their own cutoff and k-meshes, with no correction. The electrons' responses are plain r²SCAN's. The spectrum is of independent electrons on a finer mesh, with the empty bands raised by HSE06's shift. The index is at 633 nm, from ε∞ in a finite field, with that spectrum's dispersion. A defect's absorption can pull a cell's index below √ε∞.", "check_against_measurements": {"summary": "Against measurements on deposited films, at their measured densities, this method's mean error, and its root-mean-square error in a change, were: Young's modulus 15% high and 31% (9 cases, and 4 with no value); index 31% high and 76% (10 cases, and 7 with no value); dielectric constant κ 4% low and 23% (13 cases, and 1 with no value). Over amorphous materials of all sorts, they were 1% high and 2% for 50 bond lengths, and 1% high and 13% for 53 coordination numbers. The index did no better than predicting no change. No formation energy or thermal conductivity was compared.", "properties": {"Young's modulus": {"bar": "missed, with an error in a change of 31%, against a bar of 22% and 143% for predicting no change", "least_change_taken_as_resolved": "37%"}, "dielectric constant κ": {"bar": "missed, with an error in a change of 23%, against a bar of 15% and 40% for predicting no change", "least_change_taken_as_resolved": "27%"}, "mean bond length": {"bar": "missed, with an error in a change of 2.7% among films, against a bar of 2% and 22% for predicting no change", "least_change_taken_as_resolved": "4%"}, "mean coordination number": {"bar": "missed, with an error in a change of 13% (15% among films), against a bar of 10% and 69% for predicting no change", "least_change_taken_as_resolved": "17%"}}, "failed": {"refractive index": "an error in a change of 76%, against a bar of 3.5% and 18% for predicting no change"}}, "atoms_in_the_cell": {"N": 44, "Si": 56}, "density_g_per_cm3": 2.44, "youngs_modulus_gpa": 171.262, "mean_coordination": 3.5, "mean_bond_length_angstrom": 1.933, "formation_energy_ev_per_atom": -0.676, "pressure_gpa": -9.4, "static_dielectric_constant": 11.722, "refractive_index": 2.734, "bulk_modulus_gpa": 88.374, "shear_modulus_gpa": 72.753, "electronic_dielectric_constant": 7.284, "hse06_gap_between_levels_at_gamma_ev": 0.704, "failures": [], "structure_from_the_learned_potential": {"cubic_cell_side_angstrom": 11.421, "positions_angstrom": {"N": [[3.697, 0.367, 8.275], [1.781, 2.405, 1.389], [2.168, 5.626, 7.108], [1.655, 1.489, 9.7], [3.248, 3.511, 8.663], [10.746, 8.417, 9.005], [9.323, 3.782, 8.585], [2.528, 7.777, 4.355], [0.524, 3.585, 8.035], [10.246, 3.659, 5.637], [2.197, 5.243, 2.886], [0.429, 5.941, 4.84], [0.349, 7.456, 2.38], [8.945, 6.34, 9.578], [8.206, 1.974, 10.399], [4.402, 2.263, 10.435], [10.455, 1.337, 8.622], [7.423, 7.3, 0.273], [1.412, 3.261, 4.657], [8.457, 8.162, 7.397], [5.226, 0.583, 5.912], [0.458, 9.707, 4.333], [5.959, 9.731, 7.537], [2.861, 10.315, 5.911], [10.813, 2.877, 11.226], [10.481, 10.494, 6.858], [6.34, 1.186, 8.137], [7.844, 4.538, 10.964], [1.323, 10.397, 8.478], [4.218, 0.755, 1.637], [11.009, 1.014, 4.86], [6.215, 0.3, 10.901], [8.296, 10.951, 8.748], [9.93, 5.609, 0.821], [3.886, 3.162, 3.037], [11.223, 4.025, 2.615], [10.684, 6.032, 7.373], [6.069, 2.769, 1.063], [1.49, 1.215, 6.82], [8.711, 2.999, 1.688], [0.503, 0.116, 11.394], [8.535, 1.277, 6.348], [0.892, 8.271, 6.63], [2.602, 0.945, 4.075]], "Si": [[7.263, 0.773, 9.563], [3.919, 11.393, 4.823], [4.974, 10.911, 2.735], [5.001, 4.007, 1.954], [10.469, 4.277, 7.373], [2.349, 11.205, 7.326], [6.721, 10.377, 0.486], [10.63, 10.706, 5.099], [2.856, 4.137, 4.096], [9.434, 0.267, 7.635], [5.172, 1.463, 0.309], [5.743, 6.047, 3.17], [3.329, 1.843, 9.196], [9.613, 2.061, 5.167], [0.626, 1.877, 8.188], [5.932, 4.249, 6.322], [7.536, 9.348, 8.405], [0.424, 9.951, 0.736], [5.758, 8.878, 5.927], [7.905, 7.994, 5.703], [7.951, 8.757, 10.774], [7.432, 11.126, 2.71], [1.729, 5.531, 11.11], [3.636, 5.253, 6.01], [5.806, 7.089, 1.012], [1.382, 4.179, 1.716], [0.108, 9.365, 7.791], [0.721, 6.516, 6.495], [0.004, 4.27, 4.418], [8.435, 1.895, 3.018], [11.13, 9.066, 2.855], [7.221, 5.822, 4.984], [8.097, 4.829, 9.228], [0.787, 1.813, 0.037], [2.617, 9.274, 11.366], [9.694, 7.2, 8.312], [1.393, 6.649, 3.544], [1.905, 4.556, 8.465], [6.701, 1.721, 6.479], [9.743, 2.517, 9.751], [6.02, 5.13, 8.404], [8.57, 6.067, 11.273], [1.635, 11.033, 10.096], [4.736, 9.187, 1.127], [10.437, 8.598, 10.778], [4.129, 5.419, 0.195], [11.278, 6.776, 0.761], [8.909, 9.552, 3.899], [1.765, 9.042, 5.284], [1.277, 1.598, 5.079], [7.614, 3.038, 0.316], [3.049, 1.737, 2.501], [4.577, 3.967, 9.793], [10.145, 3.915, 1.28], [4.213, 7.199, 4.818], [5.249, 11.398, 7.55]]}}, "structure_relaxed_by_dft": {"cubic_cell_side_angstrom": 11.421, "positions_angstrom": {"N": [[3.692, 0.384, 8.258], [1.798, 2.408, 1.401], [2.138, 5.622, 7.128], [1.665, 1.501, 9.683], [3.248, 3.535, 8.675], [10.739, 8.417, 9.01], [9.304, 3.784, 8.589], [2.538, 7.77, 4.361], [0.51, 3.59, 8.067], [10.248, 3.66, 5.653], [2.202, 5.224, 2.897], [0.45, 5.932, 4.847], [0.359, 7.441, 2.385], [8.91, 6.333, 9.557], [8.203, 1.976, 10.39], [4.382, 2.268, 10.456], [10.455, 1.335, 8.619], [7.43, 7.301, 0.273], [1.399, 3.256, 4.652], [8.482, 8.199, 7.387], [5.224, 0.554, 5.914], [0.476, 9.704, 4.328], [5.969, 9.699, 7.541], [2.856, 10.314, 5.911], [10.816, 2.86, 11.222], [10.486, 10.498, 6.848], [6.33, 1.169, 8.128], [7.862, 4.531, 10.961], [1.301, 10.426, 8.471], [4.241, 0.761, 1.666], [11.007, 1.021, 4.855], [6.212, 0.314, 10.894], [8.293, 10.959, 8.746], [9.954, 5.613, 0.805], [3.891, 3.152, 3.077], [11.226, 4.026, 2.613], [10.668, 6.037, 7.376], [6.069, 2.777, 1.076], [1.484, 1.226, 6.814], [8.734, 2.981, 1.677], [0.589, 0.118, 11.405], [8.535, 1.263, 6.352], [0.886, 8.277, 6.63], [2.594, 0.947, 4.09]], "Si": [[7.259, 0.779, 9.555], [3.912, 11.389, 4.825], [4.949, 10.865, 2.732], [4.996, 4.008, 1.993], [10.461, 4.28, 7.385], [2.339, 11.211, 7.322], [6.69, 10.365, 0.455], [10.642, 10.709, 5.089], [2.856, 4.128, 4.132], [9.437, 0.265, 7.632], [5.166, 1.462, 0.316], [5.735, 6.072, 3.156], [3.336, 1.861, 9.185], [9.609, 2.065, 5.186], [0.627, 1.879, 8.191], [5.866, 4.206, 6.334], [7.538, 9.349, 8.418], [0.505, 9.934, 0.686], [5.785, 8.731, 5.956], [8.013, 8.081, 5.666], [7.962, 8.751, 10.78], [7.405, 11.105, 2.671], [1.736, 5.521, 11.128], [3.598, 5.247, 6.052], [5.801, 7.128, 1.017], [1.396, 4.165, 1.724], [0.109, 9.37, 7.798], [0.71, 6.521, 6.499], [0.002, 4.274, 4.418], [8.475, 1.87, 2.981], [11.186, 9.082, 2.812], [6.878, 6.087, 5.195], [8.055, 4.819, 9.217], [0.81, 1.811, 0.032], [2.682, 9.123, 11.098], [9.683, 7.204, 8.31], [1.404, 6.639, 3.546], [1.883, 4.576, 8.514], [6.684, 1.677, 6.465], [9.744, 2.519, 9.748], [5.979, 5.12, 8.399], [8.586, 6.069, 11.265], [1.707, 11.049, 10.091], [4.677, 9.206, 1.074], [10.439, 8.64, 10.78], [4.137, 5.425, 0.234], [11.302, 6.792, 0.746], [8.971, 9.609, 3.83], [1.77, 9.034, 5.285], [1.269, 1.605, 5.085], [7.61, 3.033, 0.304], [3.052, 1.728, 2.522], [4.568, 3.978, 9.828], [10.169, 3.918, 1.255], [4.205, 7.148, 4.838], [5.244, 11.355, 7.554]]}}, "run_times": ["melt and quenches on learned NEPs in LAMMPS, and an anneal on PET-MAD-S 1.6, 6 runs (100 atoms): 4,408 to 4,628 s each on 4 vCPUs (AMD EPYC).", "r²SCAN+rVV10 relaxation in VASP, 6 runs (100 atoms): 258 to 697 s each on 16 vCPUs (AMD EPYC, Intel Xeon).", "r²SCAN response to a field in VASP, 4 runs (100 atoms): 2,142 to 2,507 s each on 16 vCPUs (AMD EPYC).", "r²SCAN response to a field in VASP (again, by damped steps, as the Born charges had missed their sum rule), 4 runs (100 atoms): 2,549 to 8,492 s each on 16 vCPUs (AMD EPYC).", "r²SCAN+rVV10 force constants in VASP, 4 runs (100 atoms): 505 to 871 s each on 16 vCPUs (AMD EPYC).", "r²SCAN+rVV10 elastic constants in VASP, 6 runs (100 atoms): 764 to 1,198 s each on 16 vCPUs (AMD EPYC, Intel Xeon).", "HSE06 levels in VASP, 4 runs (100 atoms): 105 to 160 s each on 16 vCPUs (AMD EPYC).", "r²SCAN optical spectrum in VASP, 4 runs (100 atoms): 436 to 715 s each on 16 vCPUs (AMD EPYC, Intel Xeon)."]}